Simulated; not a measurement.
{"series": "The resistance that guests add to the Σ9 (221)[1-10] symmetric tilt boundary of Ir (fcc)", "what_changes": "the guest", "about": "These values are gathered from the members' own records, and the series may have further members that aren't given here. A pair of members is compared in the methods that have both. The methods disagree on it if two put it in opposite orders, each by more than any stated margin, and it's otherwise too close to tell if one is within that margin. Signs are counted likewise. A percentage is null where the mean size is within the margin. Agreement between methods doesn't show that they're right.", "quantities": [{"quantity": "the added specific resistance at 1.13 guests per nm², in fΩ m²", "methods_and_checks": [{"for": ["Al", "B", "C", "Cl", "Cu", "F", "H", "Mg", "Mo", "N", "O", "P", "Ru", "S", "Si", "Ta", "Ti", "W"], "about": "Landauer transmission from plane-wave DFT, in r²SCAN, PBEsol, LAK (the meta-GGA of Lebeda, Aschebrock and Kümmel) and PBEsol+SOC (with spin–orbit coupling), across one flat, ordered boundary that r²SCAN relaxed from potentials' proposals. The resistance leaves out the perfect crystals' ballistic one. We found no usable measurement of what a known amount of an impurity adds to a boundary's resistance. On elemental metals' clean boundaries this method missed its lab check, as in earlier studies, since real polycrystals resisted up to several times as much. The guests are an ordered array, relaxed from the lowest site that a dilute search found."}, {"for": ["Co", "Mn"], "about": "The resistance leaves out the perfect crystals' ballistic one. We found no usable measurement of what a known amount of an impurity adds to a boundary's resistance. On elemental metals' clean boundaries this method missed its lab check, as in earlier studies, since real polycrystals resisted up to several times as much. The guests are an ordered array, relaxed from the lowest site that a dilute search found."}], "members": [{"member": "Al", "note": "The clean boundary has 0.634 fΩ m² in r²SCAN. In r²SCAN and PBEsol and LAK and PBEsol+SOC this cell or the clean one lacks the second, refined self-consistent run, so their difference is less sure.", "r²SCAN": 0.082, "PBEsol": 0.081, "LAK": 0.088, "PBEsol+SOC": 0.086}, {"member": "B", "note": "The clean boundary has 0.634 fΩ m² in r²SCAN. In r²SCAN and PBEsol and LAK and PBEsol+SOC this cell or the clean one lacks the second, refined self-consistent run, so their difference is less sure.", "r²SCAN": 0.019, "PBEsol": 0.02, "LAK": 0.02, "PBEsol+SOC": 0.015}, {"member": "C", "note": "The clean boundary has 0.634 fΩ m² in r²SCAN. In r²SCAN and PBEsol and LAK and PBEsol+SOC this cell or the clean one lacks the second, refined self-consistent run, so their difference is less sure.", "r²SCAN": 0.035, "PBEsol": 0.038, "LAK": 0.036, "PBEsol+SOC": 0.031}, {"member": "Cl", "note": "The clean boundary has 0.634 fΩ m² in r²SCAN. In r²SCAN and PBEsol and LAK and PBEsol+SOC this cell or the clean one lacks the second, refined self-consistent run, so their difference is less sure.", "r²SCAN": 0.047, "PBEsol": 0.049, "LAK": 0.049, "PBEsol+SOC": 0.032}, {"member": "Co", "r²SCAN": 0.058, "PBEsol": 0.034, "LDA": 0.026}, {"member": "Cu", "note": "The clean boundary has 0.634 fΩ m² in r²SCAN. In r²SCAN and PBEsol and LAK and PBEsol+SOC this cell or the clean one lacks the second, refined self-consistent run, so their difference is less sure.", "r²SCAN": 0.013, "PBEsol": 0.015, "LAK": 0.012, "PBEsol+SOC": 0.011}, {"member": "F", "note": "The clean boundary has 0.634 fΩ m² in r²SCAN. In r²SCAN and PBEsol and LAK and PBEsol+SOC this cell or the clean one lacks the second, refined self-consistent run, so their difference is less sure.", "r²SCAN": 0.02, "PBEsol": 0.023, "LAK": 0.018, "PBEsol+SOC": 0.012}, {"member": "H", "note": "The clean boundary has 0.634 fΩ m² in r²SCAN. In r²SCAN and PBEsol and LAK and PBEsol+SOC this cell or the clean one lacks the second, refined self-consistent run, so their difference is less sure.", "r²SCAN": 0.012, "PBEsol": 0.013, "LAK": 0.014, "PBEsol+SOC": 0.011}, {"member": "Mg", "note": "The clean boundary has 0.634 fΩ m² in r²SCAN. In r²SCAN and PBEsol and LAK and PBEsol+SOC this cell or the clean one lacks the second, refined self-consistent run, so their difference is less sure.", "r²SCAN": 0.082, "PBEsol": 0.079, "LAK": 0.088, "PBEsol+SOC": 0.08}, {"member": "Mn", "r²SCAN": 0.06, "PBEsol": 0.038, "LDA": 0.033}, {"member": "Mo", "note": "The clean boundary has 0.634 fΩ m² in r²SCAN. In r²SCAN and PBEsol and LAK and PBEsol+SOC this cell or the clean one lacks the second, refined self-consistent run, so their difference is less sure.", "r²SCAN": 0.047, "PBEsol": 0.046, "LAK": 0.052, "PBEsol+SOC": 0.048}, {"member": "N", "note": "The clean boundary has 0.634 fΩ m² in r²SCAN. In r²SCAN and PBEsol and LAK and PBEsol+SOC this cell or the clean one lacks the second, refined self-consistent run, so their difference is less sure.", "r²SCAN": 0.034, "PBEsol": 0.036, "LAK": 0.037, "PBEsol+SOC": 0.025}, {"member": "O", "note": "The clean boundary has 0.634 fΩ m² in r²SCAN. In r²SCAN and PBEsol and LAK and PBEsol+SOC this cell or the clean one lacks the second, refined self-consistent run, so their difference is less sure.", "r²SCAN": 0.052, "PBEsol": 0.051, "LAK": 0.057, "PBEsol+SOC": 0.036}, {"member": "P", "note": "The clean boundary has 0.634 fΩ m² in r²SCAN. In r²SCAN and PBEsol and LAK and PBEsol+SOC this cell or the clean one lacks the second, refined self-consistent run, so their difference is less sure.", "r²SCAN": 0.029, "PBEsol": 0.031, "LAK": 0.029, "PBEsol+SOC": 0.022}, {"member": "Ru", "note": "The clean boundary has 0.634 fΩ m² in r²SCAN. In r²SCAN and PBEsol and LAK and PBEsol+SOC this cell or the clean one lacks the second, refined self-consistent run, so their difference is less sure.", "r²SCAN": 0.009, "PBEsol": 0.009, "LAK": 0.011, "PBEsol+SOC": 0.009}, {"member": "S", "note": "The clean boundary has 0.634 fΩ m² in r²SCAN. In r²SCAN and PBEsol and LAK and PBEsol+SOC this cell or the clean one lacks the second, refined self-consistent run, so their difference is less sure.", "r²SCAN": 0.05, "PBEsol": 0.049, "LAK": 0.052, "PBEsol+SOC": 0.036}, {"member": "Si", "note": "The clean boundary has 0.634 fΩ m² in r²SCAN. In r²SCAN and PBEsol and LAK and PBEsol+SOC this cell or the clean one lacks the second, refined self-consistent run, so their difference is less sure.", "r²SCAN": 0.037, "PBEsol": 0.039, "LAK": 0.036, "PBEsol+SOC": 0.031}, {"member": "Ta", "note": "The clean boundary has 0.634 fΩ m² in r²SCAN. In r²SCAN and PBEsol and LAK and PBEsol+SOC this cell or the clean one lacks the second, refined self-consistent run, so their difference is less sure.", "r²SCAN": 0.062, "PBEsol": 0.058, "LAK": 0.067, "PBEsol+SOC": 0.062}, {"member": "Ti", "note": "The clean boundary has 0.634 fΩ m² in r²SCAN. In r²SCAN and PBEsol and LAK and PBEsol+SOC this cell or the clean one lacks the second, refined self-consistent run, so their difference is less sure.", "r²SCAN": 0.07, "PBEsol": 0.068, "LAK": 0.076, "PBEsol+SOC": 0.072}, {"member": "W", "note": "The clean boundary has 0.634 fΩ m² in r²SCAN. In r²SCAN and PBEsol and LAK and PBEsol+SOC this cell or the clean one lacks the second, refined self-consistent run, so their difference is less sure.", "r²SCAN": 0.052, "PBEsol": 0.05, "LAK": 0.058, "PBEsol+SOC": 0.055}], "agreement": {"margin": 0.019, "PBEsol against r²SCAN": {"on_each_member's_sign": {"agree": 16, "disagree": 0, "too_close_to_tell": 4}, "on_each_pair's_order": {"agree": 93, "disagree": 0, "too_close_to_tell": 97}, "mean_difference": -0.00215, "mean_absolute_difference_as_percent_of_the_mean_size": 9.1, "mean_absolute_difference_in_changes_between_members_as_percent_of_their_mean_size": 24.5}, "LAK against r²SCAN": {"on_each_member's_sign": {"agree": 13, "disagree": 0, "too_close_to_tell": 5}, "on_each_pair's_order": {"agree": 88, "disagree": 0, "too_close_to_tell": 65}, "mean_difference": 0.00267, "mean_absolute_difference_as_percent_of_the_mean_size": 7.4, "mean_absolute_difference_in_changes_between_members_as_percent_of_their_mean_size": 11.8}, "PBEsol+SOC against r²SCAN": {"on_each_member's_sign": {"agree": 13, "disagree": 0, "too_close_to_tell": 5}, "on_each_pair's_order": {"agree": 81, "disagree": 0, "too_close_to_tell": 72}, "mean_difference": -0.00433, "mean_absolute_difference_as_percent_of_the_mean_size": 13.0, "mean_absolute_difference_in_changes_between_members_as_percent_of_their_mean_size": 26.5}, "LDA against r²SCAN": {"on_each_member's_sign": {"agree": 2, "disagree": 0}, "on_each_pair's_order": {"agree": 0, "disagree": 0, "too_close_to_tell": 1}, "mean_difference": -0.0295, "mean_absolute_difference_as_percent_of_the_mean_size": 50.0, "mean_absolute_difference_in_changes_between_members_as_percent_of_their_mean_size": null}}}, {"quantity": "the added specific resistance at 2.25 guests per nm², in fΩ m²", "methods_and_checks": [{"for": ["Al", "B", "C", "Cl", "Cu", "F", "H", "Mg", "Mo", "N", "O", "P", "Ru", "S", "Si", "Ta", "Ti", "W"], "about": "Landauer transmission from plane-wave DFT, in r²SCAN, PBEsol, LAK (the meta-GGA of Lebeda, Aschebrock and Kümmel) and PBEsol+SOC (with spin–orbit coupling), across one flat, ordered boundary that r²SCAN relaxed from potentials' proposals. The resistance leaves out the perfect crystals' ballistic one. We found no usable measurement of what a known amount of an impurity adds to a boundary's resistance. On elemental metals' clean boundaries this method missed its lab check, as in earlier studies, since real polycrystals resisted up to several times as much. The guests are an ordered array, relaxed from the lowest site that a dilute search found."}, {"for": ["Co", "Mn"], "about": "The resistance leaves out the perfect crystals' ballistic one. We found no usable measurement of what a known amount of an impurity adds to a boundary's resistance. On elemental metals' clean boundaries this method missed its lab check, as in earlier studies, since real polycrystals resisted up to several times as much. The guests are an ordered array, relaxed from the lowest site that a dilute search found."}], "members": [{"member": "Al", "note": "The clean boundary has 0.634 fΩ m² in r²SCAN. In r²SCAN and PBEsol and LAK and PBEsol+SOC this cell or the clean one lacks the second, refined self-consistent run, so their difference is less sure.", "r²SCAN": 0.183, "PBEsol": 0.179, "LAK": 0.195, "PBEsol+SOC": 0.173}, {"member": "B", "note": "The clean boundary has 0.634 fΩ m² in r²SCAN. In r²SCAN and PBEsol and LAK and PBEsol+SOC this cell or the clean one lacks the second, refined self-consistent run, so their difference is less sure.", "r²SCAN": 0.036, "PBEsol": 0.038, "LAK": 0.037, "PBEsol+SOC": 0.025}, {"member": "C", "note": "The clean boundary has 0.634 fΩ m² in r²SCAN. In r²SCAN and PBEsol and LAK and PBEsol+SOC this cell or the clean one lacks the second, refined self-consistent run, so their difference is less sure.", "r²SCAN": 0.069, "PBEsol": 0.071, "LAK": 0.074, "PBEsol+SOC": 0.058}, {"member": "Cl", "note": "The clean boundary has 0.634 fΩ m² in r²SCAN. In r²SCAN and PBEsol and LAK and PBEsol+SOC this cell or the clean one lacks the second, refined self-consistent run, so their difference is less sure.", "r²SCAN": 0.076, "PBEsol": 0.079, "LAK": 0.078, "PBEsol+SOC": 0.062}, {"member": "Co", "r²SCAN": 0.124, "PBEsol": 0.074, "LDA": 0.057}, {"member": "Cu", "note": "The clean boundary has 0.634 fΩ m² in r²SCAN. In r²SCAN and PBEsol and LAK and PBEsol+SOC this cell or the clean one lacks the second, refined self-consistent run, so their difference is less sure.", "r²SCAN": 0.033, "PBEsol": 0.038, "LAK": 0.034, "PBEsol+SOC": 0.034}, {"member": "F", "note": "The clean boundary has 0.634 fΩ m² in r²SCAN. In r²SCAN and PBEsol and LAK and PBEsol+SOC this cell or the clean one lacks the second, refined self-consistent run, so their difference is less sure.", "r²SCAN": 0.031, "PBEsol": 0.038, "LAK": 0.026, "PBEsol+SOC": 0.024}, {"member": "H", "note": "The clean boundary has 0.634 fΩ m² in r²SCAN. In r²SCAN and PBEsol and LAK and PBEsol+SOC this cell or the clean one lacks the second, refined self-consistent run, so their difference is less sure.", "r²SCAN": 0.024, "PBEsol": 0.026, "LAK": 0.027, "PBEsol+SOC": 0.022}, {"member": "Mg", "note": "The clean boundary has 0.634 fΩ m² in r²SCAN. In r²SCAN and PBEsol and LAK and PBEsol+SOC this cell or the clean one lacks the second, refined self-consistent run, so their difference is less sure.", "r²SCAN": 0.164, "PBEsol": 0.158, "LAK": 0.176, "PBEsol+SOC": 0.156}, {"member": "Mn", "r²SCAN": 0.131, "PBEsol": 0.086, "LDA": 0.073}, {"member": "Mo", "note": "The clean boundary has 0.634 fΩ m² in r²SCAN. In r²SCAN and PBEsol and LAK and PBEsol+SOC this cell or the clean one lacks the second, refined self-consistent run, so their difference is less sure.", "r²SCAN": 0.112, "PBEsol": 0.107, "LAK": 0.119, "PBEsol+SOC": 0.1}, {"member": "N", "note": "The clean boundary has 0.634 fΩ m² in r²SCAN. In r²SCAN and PBEsol and LAK and PBEsol+SOC this cell or the clean one lacks the second, refined self-consistent run, so their difference is less sure.", "r²SCAN": 0.05, "PBEsol": 0.051, "LAK": 0.053, "PBEsol+SOC": 0.033}, {"member": "O", "note": "The clean boundary has 0.634 fΩ m² in r²SCAN. In r²SCAN and PBEsol and LAK and PBEsol+SOC this cell or the clean one lacks the second, refined self-consistent run, so their difference is less sure.", "r²SCAN": 0.081, "PBEsol": 0.077, "LAK": 0.088, "PBEsol+SOC": 0.063}, {"member": "P", "note": "The clean boundary has 0.634 fΩ m² in r²SCAN. In r²SCAN and PBEsol and LAK and PBEsol+SOC this cell or the clean one lacks the second, refined self-consistent run, so their difference is less sure.", "r²SCAN": 0.064, "PBEsol": 0.06, "LAK": 0.065, "PBEsol+SOC": 0.042}, {"member": "Ru", "note": "The clean boundary has 0.634 fΩ m² in r²SCAN. In r²SCAN and PBEsol and LAK and PBEsol+SOC this cell or the clean one lacks the second, refined self-consistent run, so their difference is less sure.", "r²SCAN": 0.02, "PBEsol": 0.021, "LAK": 0.023, "PBEsol+SOC": 0.021}, {"member": "S", "note": "The clean boundary has 0.634 fΩ m² in r²SCAN. In r²SCAN and PBEsol and LAK and PBEsol+SOC this cell or the clean one lacks the second, refined self-consistent run, so their difference is less sure.", "r²SCAN": 0.066, "PBEsol": 0.068, "LAK": 0.068, "PBEsol+SOC": 0.059}, {"member": "Si", "note": "The clean boundary has 0.634 fΩ m² in r²SCAN. In r²SCAN and PBEsol and LAK and PBEsol+SOC this cell or the clean one lacks the second, refined self-consistent run, so their difference is less sure.", "r²SCAN": 0.082, "PBEsol": 0.078, "LAK": 0.084, "PBEsol+SOC": 0.062}, {"member": "Ta", "note": "The clean boundary has 0.634 fΩ m² in r²SCAN. In r²SCAN and PBEsol and LAK and PBEsol+SOC this cell or the clean one lacks the second, refined self-consistent run, so their difference is less sure.", "r²SCAN": 0.142, "PBEsol": 0.135, "LAK": 0.153, "PBEsol+SOC": 0.124}, {"member": "Ti", "note": "The clean boundary has 0.634 fΩ m² in r²SCAN. In r²SCAN and PBEsol and LAK and PBEsol+SOC this cell or the clean one lacks the second, refined self-consistent run, so their difference is less sure.", "r²SCAN": 0.161, "PBEsol": 0.154, "LAK": 0.173, "PBEsol+SOC": 0.146}, {"member": "W", "note": "The clean boundary has 0.634 fΩ m² in r²SCAN. In r²SCAN and PBEsol and LAK and PBEsol+SOC this cell or the clean one lacks the second, refined self-consistent run, so their difference is less sure.", "r²SCAN": 0.123, "PBEsol": 0.119, "LAK": 0.133, "PBEsol+SOC": 0.112}], "agreement": {"margin": 0.019, "PBEsol against r²SCAN": {"on_each_member's_sign": {"agree": 20, "disagree": 0}, "on_each_pair's_order": {"agree": 136, "disagree": 0, "too_close_to_tell": 54}, "mean_difference": -0.00575, "mean_absolute_difference_as_percent_of_the_mean_size": 9.3, "mean_absolute_difference_in_changes_between_members_as_percent_of_their_mean_size": 21.6}, "LAK against r²SCAN": {"on_each_member's_sign": {"agree": 18, "disagree": 0}, "on_each_pair's_order": {"agree": 117, "disagree": 0, "too_close_to_tell": 36}, "mean_difference": 0.00494, "mean_absolute_difference_as_percent_of_the_mean_size": 6.5, "mean_absolute_difference_in_changes_between_members_as_percent_of_their_mean_size": 9.3}, "PBEsol+SOC against r²SCAN": {"on_each_member's_sign": {"agree": 18, "disagree": 0}, "on_each_pair's_order": {"agree": 112, "disagree": 0, "too_close_to_tell": 41}, "mean_difference": -0.0112, "mean_absolute_difference_as_percent_of_the_mean_size": 13.5, "mean_absolute_difference_in_changes_between_members_as_percent_of_their_mean_size": 13.1}, "LDA against r²SCAN": {"on_each_member's_sign": {"agree": 2, "disagree": 0}, "on_each_pair's_order": {"agree": 0, "disagree": 0, "too_close_to_tell": 1}, "mean_difference": -0.0625, "mean_absolute_difference_as_percent_of_the_mean_size": 49.0, "mean_absolute_difference_in_changes_between_members_as_percent_of_their_mean_size": null}}}, {"quantity": "the added specific resistance at 4.51 guests per nm², in fΩ m²", "methods_and_checks": [{"for": ["Al", "B", "C", "Cl", "Cu", "F", "H", "Mg", "Mo", "N", "O", "P", "Ru", "S", "Si", "Ta", "Ti", "W"], "about": "Landauer transmission from plane-wave DFT, in r²SCAN, PBEsol, LAK (the meta-GGA of Lebeda, Aschebrock and Kümmel) and PBEsol+SOC (with spin–orbit coupling), across one flat, ordered boundary that r²SCAN relaxed from potentials' proposals. The resistance leaves out the perfect crystals' ballistic one. We found no usable measurement of what a known amount of an impurity adds to a boundary's resistance. On elemental metals' clean boundaries this method missed its lab check, as in earlier studies, since real polycrystals resisted up to several times as much. The guests are an ordered array, relaxed from the lowest site that a dilute search found."}, {"for": ["Co", "Mn"], "about": "The resistance leaves out the perfect crystals' ballistic one. We found no usable measurement of what a known amount of an impurity adds to a boundary's resistance. On elemental metals' clean boundaries this method missed its lab check, as in earlier studies, since real polycrystals resisted up to several times as much. The guests are an ordered array, relaxed from the lowest site that a dilute search found."}], "members": [{"member": "Al", "note": "The clean boundary has 0.634 fΩ m² in r²SCAN. In r²SCAN and PBEsol and LAK and PBEsol+SOC this cell or the clean one lacks the second, refined self-consistent run, so their difference is less sure.", "r²SCAN": 0.338, "PBEsol": 0.326, "LAK": 0.358, "PBEsol+SOC": 0.301}, {"member": "B", "note": "The clean boundary has 0.634 fΩ m² in r²SCAN. In r²SCAN and PBEsol and LAK and PBEsol+SOC this cell or the clean one lacks the second, refined self-consistent run, so their difference is less sure.", "r²SCAN": 0.035, "PBEsol": 0.036, "LAK": 0.03, "PBEsol+SOC": 0.02}, {"member": "C", "note": "The clean boundary has 0.634 fΩ m² in r²SCAN. In r²SCAN and PBEsol and LAK and PBEsol+SOC this cell or the clean one lacks the second, refined self-consistent run, so their difference is less sure.", "r²SCAN": 0.116, "PBEsol": 0.118, "LAK": 0.117, "PBEsol+SOC": 0.106}, {"member": "Cl", "note": "The clean boundary has 0.634 fΩ m² in r²SCAN. From its start at the searched site the grains slid by 1.1 Å, and neighbours' distances changed by up to 1.2 Å. So the boundary has changed its form, and the added resistance includes that. In r²SCAN and PBEsol and LAK and PBEsol+SOC this cell or the clean one lacks the second, refined self-consistent run, so their difference is less sure.", "r²SCAN": 0.126, "PBEsol": 0.096, "LAK": 0.154, "PBEsol+SOC": 0.086}, {"member": "Co", "r²SCAN": 0.228, "PBEsol": 0.131, "LDA": 0.107}, {"member": "Cu", "note": "The clean boundary has 0.634 fΩ m² in r²SCAN. In r²SCAN and PBEsol and LAK and PBEsol+SOC this cell or the clean one lacks the second, refined self-consistent run, so their difference is less sure.", "r²SCAN": 0.102, "PBEsol": 0.108, "LAK": 0.1, "PBEsol+SOC": 0.117}, {"member": "F", "note": "The clean boundary has 0.634 fΩ m² in r²SCAN. From its start at the searched site the grains slid by 0.5 Å, and neighbours' distances changed by up to 0.6 Å. So the boundary has changed its form, and the added resistance includes that. In r²SCAN and PBEsol and LAK and PBEsol+SOC this cell or the clean one lacks the second, refined self-consistent run, so their difference is less sure.", "r²SCAN": 0.196, "PBEsol": 0.189, "LAK": 0.199, "PBEsol+SOC": 0.174}, {"member": "H", "note": "The clean boundary has 0.634 fΩ m² in r²SCAN. In r²SCAN and PBEsol and LAK and PBEsol+SOC this cell or the clean one lacks the second, refined self-consistent run, so their difference is less sure.", "r²SCAN": 0.052, "PBEsol": 0.053, "LAK": 0.054, "PBEsol+SOC": 0.044}, {"member": "Mg", "note": "The clean boundary has 0.634 fΩ m² in r²SCAN. In r²SCAN and PBEsol and LAK and PBEsol+SOC this cell or the clean one lacks the second, refined self-consistent run, so their difference is less sure.", "r²SCAN": 0.334, "PBEsol": 0.323, "LAK": 0.346, "PBEsol+SOC": 0.299}, {"member": "Mn", "r²SCAN": 0.227, "PBEsol": 0.135, "LDA": 0.121}, {"member": "Mo", "note": "The clean boundary has 0.634 fΩ m² in r²SCAN. In r²SCAN and PBEsol and LAK and PBEsol+SOC this cell or the clean one lacks the second, refined self-consistent run, so their difference is less sure.", "r²SCAN": 0.231, "PBEsol": 0.217, "LAK": 0.249, "PBEsol+SOC": 0.218}, {"member": "N", "note": "The clean boundary has 0.634 fΩ m² in r²SCAN. In r²SCAN and PBEsol and LAK and PBEsol+SOC this cell or the clean one lacks the second, refined self-consistent run, so their difference is less sure.", "r²SCAN": 0.099, "PBEsol": 0.1, "LAK": 0.098, "PBEsol+SOC": 0.093}, {"member": "O", "note": "The clean boundary has 0.634 fΩ m² in r²SCAN. In r²SCAN and PBEsol and LAK and PBEsol+SOC this cell or the clean one lacks the second, refined self-consistent run, so their difference is less sure.", "r²SCAN": 0.328, "PBEsol": 0.315, "LAK": 0.353, "PBEsol+SOC": 0.298}, {"member": "P", "note": "The clean boundary has 0.634 fΩ m² in r²SCAN. In r²SCAN and PBEsol and LAK and PBEsol+SOC this cell or the clean one lacks the second, refined self-consistent run, so their difference is less sure.", "r²SCAN": 0.061, "PBEsol": 0.059, "LAK": 0.061, "PBEsol+SOC": 0.049}, {"member": "Ru", "note": "The clean boundary has 0.634 fΩ m² in r²SCAN. In r²SCAN and PBEsol and LAK and PBEsol+SOC this cell or the clean one lacks the second, refined self-consistent run, so their difference is less sure.", "r²SCAN": 0.052, "PBEsol": 0.047, "LAK": 0.056, "PBEsol+SOC": 0.047}, {"member": "S", "note": "The clean boundary has 0.634 fΩ m² in r²SCAN. In r²SCAN and PBEsol and LAK and PBEsol+SOC this cell or the clean one lacks the second, refined self-consistent run, so their difference is less sure.", "r²SCAN": 0.158, "PBEsol": 0.162, "LAK": 0.157, "PBEsol+SOC": 0.162}, {"member": "Si", "note": "The clean boundary has 0.634 fΩ m² in r²SCAN. In r²SCAN and PBEsol and LAK and PBEsol+SOC this cell or the clean one lacks the second, refined self-consistent run, so their difference is less sure.", "r²SCAN": 0.065, "PBEsol": 0.064, "LAK": 0.065, "PBEsol+SOC": 0.052}, {"member": "Ta", "note": "The clean boundary has 0.634 fΩ m² in r²SCAN. In r²SCAN and PBEsol and LAK and PBEsol+SOC this cell or the clean one lacks the second, refined self-consistent run, so their difference is less sure.", "r²SCAN": 0.288, "PBEsol": 0.277, "LAK": 0.307, "PBEsol+SOC": 0.278}, {"member": "Ti", "note": "The clean boundary has 0.634 fΩ m² in r²SCAN. In r²SCAN and PBEsol and LAK and PBEsol+SOC this cell or the clean one lacks the second, refined self-consistent run, so their difference is less sure.", "r²SCAN": 0.282, "PBEsol": 0.272, "LAK": 0.298, "PBEsol+SOC": 0.282}, {"member": "W", "note": "The clean boundary has 0.634 fΩ m² in r²SCAN. In r²SCAN and PBEsol and LAK and PBEsol+SOC this cell or the clean one lacks the second, refined self-consistent run, so their difference is less sure.", "r²SCAN": 0.256, "PBEsol": 0.244, "LAK": 0.277, "PBEsol+SOC": 0.252}], "agreement": {"margin": 0.019, "PBEsol against r²SCAN": {"on_each_member's_sign": {"agree": 20, "disagree": 0}, "on_each_pair's_order": {"agree": 163, "disagree": 4, "too_close_to_tell": 23}, "mean_difference": -0.0151, "mean_absolute_difference_as_percent_of_the_mean_size": 9.3, "mean_absolute_difference_in_changes_between_members_as_percent_of_their_mean_size": 20.1}, "LAK against r²SCAN": {"on_each_member's_sign": {"agree": 18, "disagree": 0}, "on_each_pair's_order": {"agree": 136, "disagree": 0, "too_close_to_tell": 17}, "mean_difference": 0.00889, "mean_absolute_difference_as_percent_of_the_mean_size": 5.7, "mean_absolute_difference_in_changes_between_members_as_percent_of_their_mean_size": 9.7}, "PBEsol+SOC against r²SCAN": {"on_each_member's_sign": {"agree": 18, "disagree": 0}, "on_each_pair's_order": {"agree": 131, "disagree": 1, "too_close_to_tell": 21}, "mean_difference": -0.0134, "mean_absolute_difference_as_percent_of_the_mean_size": 8.9, "mean_absolute_difference_in_changes_between_members_as_percent_of_their_mean_size": 13.1}, "LDA against r²SCAN": {"on_each_member's_sign": {"agree": 2, "disagree": 0}, "on_each_pair's_order": {"agree": 0, "disagree": 0, "too_close_to_tell": 1}, "mean_difference": -0.114, "mean_absolute_difference_as_percent_of_the_mean_size": 49.9, "mean_absolute_difference_in_changes_between_members_as_percent_of_their_mean_size": null}}}]}